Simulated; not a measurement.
{"formula": "LaNiIn", "space_group": "P-62m", "property": "Raman spectrum", "method": {"name": "harmonic modes at Γ, from force constants by perturbation theory in r²SCAN", "program": "The DFT code, with our own scripts for the modes and their symmetries", "known_error": "In our tests on 8 metals, half of 23 measured Raman lines were met within 2.1%, but three were 13 to 15% off."}, "notes": ["The lines' areas aren't calculated.", "The k-points can move a metal's low modes far: in our tests a denser mesh raised one by half in one metal, and made a large imaginary one real in another.", "The remaining notes are on the crystal's structure and ground state.", "A real form can lie above another if it is made at high pressure or temperature. DFT can also misrank two forms, as r²SCAN puts rutile above anatase, and hcp Co above bcc."], "caution": "Some of these results are doubtful; see the notes after them.", "values": {"lines_allowed_by_symmetry": 10, "strongest_line_cm-1": null, "strongest_line_percent_of_area": null, "strongest_line_efficiency_1e-9_per_cm_per_sr": null, "total_efficiency_1e-9_per_cm_per_sr": null, "lines": [{"frequency_cm-1": 78, "symmetry": "E′", "kinetic_energy_and_motion": "La 62%, In 21%, Ni 17%"}, {"frequency_cm-1": 81, "symmetry": "E″", "kinetic_energy_and_motion": "La 94%"}, {"frequency_cm-1": 87, "symmetry": "A1′", "kinetic_energy_and_motion": "La 73%, In 27%"}, {"frequency_cm-1": 92, "symmetry": "E′", "kinetic_energy_and_motion": "Ni 80%"}, {"frequency_cm-1": 98, "symmetry": "E′", "kinetic_energy_and_motion": "Ni 40%, In 37%, La 24%"}, {"frequency_cm-1": 102, "symmetry": "E′", "kinetic_energy_and_motion": "Ni 94%"}, {"frequency_cm-1": 111, "symmetry": "E″", "kinetic_energy_and_motion": "In 94%"}, {"frequency_cm-1": 133, "symmetry": "E′", "kinetic_energy_and_motion": "In 50%, Ni 32%, La 18%"}, {"frequency_cm-1": 146, "symmetry": "E′", "kinetic_energy_and_motion": "In 41%, La 41%, Ni 18%"}, {"frequency_cm-1": 156, "symmetry": "A1′", "kinetic_energy_and_motion": "In 73%, La 27%"}], "optical_modes_by_where_symmetry_allows_them": {"Raman": "2A1′ + 2E″", "infrared": "3A2″", "Raman and infrared": "6E′", "neither Raman nor infrared": "A1″ + 2A2′"}}, "structure": {"cell": {"a": 7.587, "c": 4.035}, "sites": [["La", "3f", 0.4177, 0, 0], ["Ni", "1a", 0, 0, 0], ["Ni", "2d", "1/3", "2/3", 0.5], ["In", "3g", 0.7595, 0, 0.5]], "relaxed_in": "r²SCAN", "starting_structure": "a calculated one from the Materials Project"}, "ground_state": {"method": "r²SCAN", "program": "dft", "energy_above_hull_meV_per_atom": 41, "magnetic_order": "none"}, "notes_on_the_results": {"notes": ["In r²SCAN the crystal has no gap, so any laser would be in resonance.", "A separate calculation of its harmonic spectrum, by frozen waves, found no imaginary mode at its own wavevectors.", "The remaining notes are on the crystal's structure and ground state.", "The crystal lies 41 meV per atom above another structure of this formula, one from OQMD in space group C2/m."]}, "run_times": {"this_property": ["r²SCAN DFPT Γ-point phonons with their ground state (9 atoms, 588 k-points): 20 min on 16 vCPUs (AMD EPYC)."]}}